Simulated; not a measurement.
{"title": "SiH₂(g) + Cl* → SiH₂Cl*, at a surface Ge atom on Cl-covered Ge(111)", "sort": "insertion in a surface bond", "process": "epitaxy on Ge from the vapour, or its doping, pretreatment or contamination", "equation": "SiH₂(g) + Cl* → SiH₂Cl*", "surface": "Cl-covered Ge(111): unreconstructed. Each dangling bond bears Cl. The site is a surface Ge atom. In the equation, * marks a group on the surface.", "molecules": ["silylene"], "series": [{"series": "insertion in a surface bond, as the reaction changes (crystal: Ge; face: (111); cover of the other sites: Cl; at a surface Ge atom)", "what_changes": "the reaction", "here": "SiH₂(g) + Cl* → SiH₂Cl*"}, {"series": "insertion in a surface bond, as the crystal changes (reaction: SiH₂(g) + Cl* → SiH₂Cl*; face: (111); cover of the other sites: Cl)", "what_changes": "the crystal", "here": "Ge, at a surface Ge atom"}, {"series": "insertion in a surface bond, as the face changes (reaction: SiH₂(g) + Cl* → SiH₂Cl*; crystal: Ge; cover of the other sites: Cl; at a surface Ge atom)", "what_changes": "the face", "here": "(111)"}], "method": {"slab": "The slab has 8 atomic layers, and was built at the bulk's r²SCAN+rVV10 lattice constants. Its lowest two layers are held, as is the underside's ending of H. The top's reconstruction and cover were chosen, and weren't tested against others. For this record DFT relaxed all but the 27 held atoms of the slab's 90 (Ge₇₂H₉Cl₉), in a periodic cell of 12.00 by 12.00 Å at 120° (1.25 nm²) that is 30 Å high.", "dft": "Plane-wave PAW DFT in our DFT code, with a cutoff of 510 eV (around which the plane waves fade out), a 2×2 mesh of k-points shifted from Γ by 0.5 and 0.5 of a step, Gaussian smearing of 0.02 eV and a dipole correction. Each gas is one molecule in a box, at the same cutoff. Structures were converged on r²SCAN+rVV10's own forces, to 0.03 eV/Å unless a doubt says otherwise, by our optimiser, in which a learned potential only chooses the next point. Each energy is then a single point with a search for lower electronic states, magnetic ones included. The values in HSE06-D3(BJ), rev-vdW-DF2 and RPBE are such single points on r²SCAN+rVV10's structures, and not those methods' own minima or saddles. RPBE has no dispersion term, so can put a state that dispersion binds, as it does a large adsorbed molecule, far too high.", "search": "Paths were searched with the potential PET-MAD (PET-MAD-S 1.6, learned from r²SCAN without spin), with D3(BJ) added. From 1 choice of reacting atoms it relaxed 98 poses with the bonds half made, tried to climb from 6 of them to saddles, and drove the bonds from 26 other starts, and found 3 paths, repeats included. 3 of the lowest paths were then tried in DFT. The record gives one that runs downhill from the gas if there is one, and otherwise the lowest, preferring those without side reactions. Each saddle has a negative curvature in DFT, and was followed down on both sides. A lower path, or another reaction altogether, may exist. Any barrier between the gas and the path's start wasn't searched for in DFT.", "zero_point_terms": "They are harmonic, from the vibrations of 8 atoms at and around the reacting bonds, with all the others held. Each is for r²SCAN+rVV10's own states, and needn't suit a method whose value is between others. ", "warnings": "The optimiser's points go through the program's interface for dynamics, which can warn of a trajectory's energy whenever the search jumps to an unrelated structure. A real change of electronic state at a given structure shows against its single point, and is then listed as a doubt."}, "known_errors": ["This sort of step hasn't been checked against measurements. Where 17 of our saddles' energies from the gas were set against experiments, mostly for small molecules on silicon and metals, r²SCAN+rVV10 was off by 0.38 eV on average (70% of their mean size), and too low in 16. On the same structures the error was 0.30 eV (55%) in rev-vdW-DF2, 0.28 eV (51%) in RPBE.", "In 94 random steps of this kind, a second search with two to four times the tries found a path more than 0.1 eV lower, or one with no barrier, in 6, where barriers averaged 1.0 eV. Six slower ones hadn't ended, and neither search can find a mechanism that wasn't among its routes.", "On our structures, mostly of non-metals, VASP's single points repeated 133 of r²SCAN+rVV10's barriers to 0.008 eV on average (1% of their mean size), and 159 reaction energies to 0.012 eV (1%). A finer k-mesh moved such values by under 0.01 eV on average (under 1%), and by 0.17 eV at most.", "Energies are electronic ones, extrapolated to no smearing, with no zero-point, thermal or entropy terms and no spin–orbit coupling. They hold for this slab and coverage, and the slab's size wasn't varied for this case."], "doubts": ["Some of these results are doubtful; see the notes after them."], "reacting_bonds": {"site_and_mechanism": "the Si atom enters the Ge–Cl bond", "bonds_to_form": ["Si91–Ge5", "Si91–Cl89"], "bonds_to_break": ["Ge5–Cl89"]}, "outcome": "Two saddles were found on the path. After that the atoms had to be dragged into the product's bonding, and fell out of it when they were let go, so the path's end is no minimum. The path's end lies 0.06 eV above saddle 1, so the whole step needs more than its barrier.", "values": [{"quantity": "barrier, for a part of the step, with further reactions", "definition": "The energy of saddle 1 less that of the path's start. It's the path's largest rise from a minimum to a later saddle. It isn't that of the equation as written, since other bonds have changed too (in saddle 1, Ge2–Cl82 parted; in the path's start, Ge2–Cl82 parted).", "eV": {"r²SCAN+rVV10": 1.23, "HSE06-D3(BJ)": 1.26, "rev-vdW-DF2": 1.0, "RPBE": 1.11}, "agreement": "The slab's 3 methods with dispersion span 0.26 eV, or 21% of r²SCAN+rVV10's value.", "zero_point_term_to_add_eV": {"r²SCAN+rVV10": 0.0}}, {"quantity": "saddle's energy from the gas, for a part of the step, with further reactions", "definition": "The energy of saddle 1 less that of the reactants apart. It's negative where the saddle lies below the gas's level. It isn't that of the equation as written, since other bonds have changed too (in saddle 1, Ge2–Cl82 parted).", "eV": {"r²SCAN+rVV10": -2.08, "HSE06-D3(BJ)": -2.09, "rev-vdW-DF2": -2.04, "RPBE": -1.48}, "agreement": "The slab's 3 methods with dispersion agree on the sign, and span 0.05 eV, or 2% of r²SCAN+rVV10's value. RPBE, without dispersion, has the same sign as r²SCAN+rVV10.", "zero_point_term_to_add_eV": {"r²SCAN+rVV10": 0.19}}, {"quantity": "adsorption energy", "definition": "The energy of the adsorbed complex less that of the reactants apart. It's negative where the gas binds, before it reacts. Only places near the reacting sites were searched.", "eV": {"r²SCAN+rVV10": -0.42, "HSE06-D3(BJ)": -0.45, "rev-vdW-DF2": -0.45, "RPBE": -0.03}, "agreement": "The slab's 3 methods with dispersion agree on the sign, and span 0.03 eV, or 7% of r²SCAN+rVV10's value.", "zero_point_term_to_add_eV": {"r²SCAN+rVV10": 0.09}}], "notes": ["Where two minima follow each other on the path, the saddle between them wasn't located. They can differ in conformation or in bonding.", "No rate is given, since the barrier or the vibrations that were calculated don't support one."], "states": {"about": "All of these are r²SCAN+rVV10's, unless a key names another method. An atom's number is its place in the cell, and a bonded neighbour is any atom within about 1.3 times the sum of the covalent radii, which at a saddle can be a mere contact. Energies count from the surface before the step, with any arriving gas far away. An imaginary wavenumber is from DFT's curvature along a direction that the optimiser's model gave, so its size is a lower limit. Stiff vibrations are the harmonic ones above 1300 cm⁻¹, of the atoms around the reacting bonds alone. Bader's charges are left out where their basins were doubtful, and on a slab with covalent bonds between like atoms, where their signs can mislead. Löwdin's are on another scale, and are too positive by the electrons that their orbitals miss, as their mean shows. A slab's gap and edges are those of the whole thin slab at its k-points, surface states and underside included, so they aren't the material's own. Those points omit Γ, so they can overstate even the slab's gap, and serve only to compare states. Where a molecule has no bound empty level, its LUMO is a state of its box. The dipole is the whole cell's, and is positive where its positive end is on top.", "in_order": [{"state": "the surface before the step", "is": "a minimum", "lengths_Å": {"Ge5–Cl89": 2.15}, "bonded_neighbours_Å": {"Ge5": "Cl89 2.15, Ge18 2.44, Ge14 2.44, Ge17 2.44", "Cl89": "Ge5 2.15"}, "loewdin_charges_e": {"Ge5": 0.34, "Cl89": -0.19, "mean of all atoms": 0.03}, "gap_eV": {"r²SCAN+rVV10": 1.17, "HSE06-D3(BJ)": 1.54}, "band_edges_from_the_vacuum_eV": {"r²SCAN+rVV10": {"highest_filled": -6.24, "lowest_empty": -5.07}, "HSE06-D3(BJ)": {"highest_filled": -6.49, "lowest_empty": -4.95}}, "dipole_e_Å": -1.17}, {"state": "the arriving gas", "is": "a molecule of SiH₂", "stiff_vibrations_per_cm": [2040, 2044], "bonded_neighbours_Å": {"Si91": "H93 1.52, H92 1.52"}, "loewdin_charges_e": {"Si91": 0.29, "mean of all atoms": 0.05}, "homo_lumo_gap_eV": {"r²SCAN+rVV10": 2.58, "HSE06-D3(BJ)": 3.01}}, {"state": "the adsorbed complex", "is": "a minimum off the path, the lowest that was found with the gas whole, which may lie at another site", "energy_eV": -0.42, "lengths_Å": {"Si91–Cl82": 2.41, "H93–Cl82": 2.65}, "stiff_vibrations_per_cm": [2030, 2051], "bonded_neighbours_Å": {"Cl82": "Ge2 2.26, Si91 2.41", "Si91": "H92 1.52, H93 1.52, Cl82 2.41", "H93": "Si91 1.52"}, "loewdin_charges_e": {"Cl82": -0.05, "Si91": 0.13, "H93": -0.07, "mean of all atoms": 0.03}, "gap_eV": {"r²SCAN+rVV10": 0.34, "HSE06-D3(BJ)": 0.65}, "dipole_e_Å": -1.28, "other_bonds_since_the_reactants": "Cl82–Si91 formed"}, {"state": "the path's start", "is": "a minimum", "energy_eV": -3.31, "lengths_Å": {"Si91–Ge5": 4.51, "Si91–Cl89": 3.66, "Ge5–Cl89": 2.17}, "stiff_vibrations_per_cm": [2270, 2298], "bonded_neighbours_Å": {"Ge5": "Cl89 2.17, Ge14 2.44, Ge18 2.44, Ge17 2.44", "Cl89": "Ge5 2.17", "Si91": "H93 1.47, H92 1.47, Cl82 2.03, Ge2 2.43"}, "loewdin_charges_e": {"Ge5": 0.33, "Cl89": -0.21, "Si91": 0.69, "mean of all atoms": 0.03}, "gap_eV": {"r²SCAN+rVV10": 1.2, "HSE06-D3(BJ)": 1.56}, "dipole_e_Å": -1.02, "other_bonds_since_the_reactants": "Ge2–Si91 and Cl82–Si91 formed, and Ge2–Cl82 parted"}, {"state": "saddle 1", "is": "a saddle", "energy_eV": -2.08, "lengths_Å": {"Si91–Ge5": 3.32, "Si91–Cl89": 2.32, "Ge5–Cl89": 2.39}, "angles_deg": {"Cl89–Ge5–Si91": 44, "Ge5–Cl89–Si91": 90}, "imaginary_wavenumber_per_cm": 114, "stiff_vibrations_per_cm": [2245, 2331], "bonded_neighbours_Å": {"Ge5": "Cl89 2.39, Ge17 2.43, Ge18 2.45, Ge14 2.47", "Cl89": "Si91 2.32, Ge5 2.39", "Si91": "H93 1.46, H92 1.47, Cl82 2.01, Cl89 2.32, Ge2 2.81"}, "loewdin_charges_e": {"Ge5": 0.26, "Cl89": -0.12, "Si91": 0.84, "mean of all atoms": 0.03}, "gap_eV": {"r²SCAN+rVV10": 1.16, "HSE06-D3(BJ)": 1.53}, "dipole_e_Å": -0.84, "other_bonds_since_the_reactants": "Ge2–Si91 and Cl82–Si91 formed, and Ge2–Cl82 parted"}, {"state": "intermediate 1", "is": "a minimum", "energy_eV": -2.44, "lengths_Å": {"Si91–Ge5": 4.12, "Si91–Cl89": 2.12, "Ge5–Cl89": 2.58}, "other_bonds_since_the_reactants": "Cl82–Si91 formed, and Ge2–Cl82 parted"}, {"state": "saddle 2", "is": "a saddle", "energy_eV": -2.1, "lengths_Å": {"Si91–Ge5": 3.81, "Si91–Cl89": 2.03, "Ge5–Cl89": 3.93}, "angles_deg": {"Cl89–Ge5–Si91": 30, "Ge5–Cl89–Si91": 72}, "imaginary_wavenumber_per_cm": 45, "stiff_vibrations_per_cm": [2093, 2288], "bonded_neighbours_Å": {"Ge5": "Ge18 2.42, Ge14 2.42, Ge17 2.43", "Cl89": "Si91 2.03", "Si91": "H93 1.47, H92 1.50, Cl82 2.03, Cl89 2.03"}, "loewdin_charges_e": {"Ge5": 0.25, "Cl89": -0.21, "Si91": 0.95, "mean of all atoms": 0.03}, "gap_eV": {"r²SCAN+rVV10": 0.44, "HSE06-D3(BJ)": 0.78}, "dipole_e_Å": -1.01, "other_bonds_since_the_reactants": "Cl82–Si91 formed, and Ge2–Cl82 parted"}, {"state": "intermediate 2", "is": "a minimum", "energy_eV": -2.21, "lengths_Å": {"Si91–Ge5": 3.49, "Si91–Cl89": 2.01, "Ge5–Cl89": 4.66}, "other_bonds_since_the_reactants": "Cl82–Si91 formed, and Ge2–Cl82 parted"}, {"state": "the path's end", "is": "no minimum, but the point to which the atoms were dragged", "energy_eV": -2.02, "lengths_Å": {"Si91–Ge5": 2.99, "Si91–Cl89": 2.0, "Ge5–Cl89": 4.3}, "other_bonds_since_the_reactants": "Ge5–H92 and Cl82–Si91 formed, and Ge2–Cl82 parted"}]}, "structures": {"about": "Positions in Å of the reacting groups and the atoms that hold them, with the vacuum along +z. The slab is periodic in its plane, so two bonded atoms may be printed a cell apart. The minima and saddles are r²SCAN+rVV10's.", "the path's start": "Ge2 4.02 2.30 18.33; Ge5 2.01 5.74 18.07; Ge14 2.06 3.41 17.36; Ge17 0.01 6.90 17.28; Ge18 4.01 6.92 17.33; Cl82 4.87 1.27 21.88; Cl89 1.98 5.71 20.24; Si91 3.80 2.57 20.74; H92 4.27 3.94 21.01; H93 2.37 2.38 21.02", "saddle 1": "Ge2 4.06 2.22 18.59; Ge5 1.99 5.74 17.97; Ge14 2.13 3.33 17.41; Ge17 -0.02 6.94 17.30; Ge18 4.04 6.92 17.34; Cl82 4.08 4.05 22.36; Cl89 1.89 5.93 20.35; Si91 3.21 4.04 20.55; H92 4.07 4.63 19.52; H93 2.04 3.16 20.53", "saddle 2": "Ge2 4.04 2.28 18.72; Ge5 2.02 5.68 17.78; Ge14 2.17 3.30 17.39; Ge17 -0.02 6.93 17.38; Ge18 4.04 6.91 17.29; Cl82 3.91 5.89 22.82; Cl89 0.85 5.97 21.52; Si91 2.65 5.03 21.48; H92 3.16 5.23 20.08; H93 2.50 3.60 21.79"}, "notes_on_the_results": {"doubts": ["By the path's start, Ge2–Cl82 parted too. The equation doesn't show that, and the energies include it.", "One of the potential's lowest adsorbed complexes reacted as DFT relaxed it, by this step or another, so there may be a way with no barrier, or a deeper well before the saddle.", "The barrier counts from the path's start, in which a bond has already changed, and which lies 2.89 eV below the whole adsorbed gas.", "The single point of the arriving gas has a force of 0.24 eV/Å, where the run that made its structure had 0.01."]}, "run_times": ["relaxations with the learned potential PET-MAD and D3(BJ) (90 atoms): 25 s on 8 vCPUs (AMD EPYC).", "search for the step's paths with the learned potential PET-MAD and D3(BJ) (93 atoms): 5,813 s on 16 vCPUs (AMD EPYC).", "r²SCAN+rVV10 relaxation in our DFT code, with the learned potential PET-MAD choosing the steps, 4 runs (90 to 93 atoms): 141 to 656 s each on 16 vCPUs (AMD EPYC, Intel Xeon).", "r²SCAN+rVV10 single point in our DFT code, with a search for lower electronic states, 10 runs (90 to 93 atoms): 169 to 829 s each on 16 vCPUs (AMD EPYC, Intel Xeon).", "r²SCAN+rVV10 relaxation of a molecule in our DFT code, with the learned potential PET-MAD choosing the steps (3 atoms): 16 s on 8 vCPUs (AMD EPYC).", "r²SCAN+rVV10 single point of a molecule in our DFT code, with a search for lower electronic states (3 atoms): 55 s on 8 vCPUs (AMD EPYC).", "r²SCAN+rVV10 search for saddles and their ends in our DFT code, with the learned potential PET-MAD choosing the steps (93 atoms): 4,638 s on 16 vCPUs (Intel Xeon).", "rev-vdW-DF2 single point of a molecule in our DFT code, with a search for lower electronic states (3 atoms): 14 s on 8 vCPUs (AMD EPYC).", "RPBE single point of a molecule in our DFT code, with a search for lower electronic states (3 atoms): 8 s on 8 vCPUs (AMD EPYC).", "HSE06-D3(BJ) single point of a molecule in our DFT code, with a search for lower electronic states (3 atoms): 20 s on 8 vCPUs (AMD EPYC).", "rev-vdW-DF2 single point in our DFT code, with a search for lower electronic states, 2 runs (90 to 93 atoms): 210 to 388 s each on 16 vCPUs (AMD EPYC 9755, Intel Xeon).", "RPBE single point in our DFT code, with a search for lower electronic states, 2 runs (90 to 93 atoms): 189 to 333 s each on 16 vCPUs (Intel Xeon).", "HSE06-D3(BJ) single point in our DFT code, with a search for lower electronic states, 2 runs (90 to 93 atoms): 1,010 to 1,581 s each on 16 vCPUs (AMD EPYC, AMD EPYC 9755).", "rev-vdW-DF2 single points on 3 structures in our DFT code, with a search for lower electronic states (93 atoms): 718 s on 16 vCPUs (Intel Xeon).", "RPBE single points on 3 structures in our DFT code, with a search for lower electronic states (93 atoms): 375 s on 16 vCPUs (AMD EPYC).", "HSE06-D3(BJ) single points on 3 structures in our DFT code, with a search for lower electronic states (93 atoms): 4,484 s on 16 vCPUs (Intel Xeon).", "r²SCAN+rVV10 force constants by finite differences in our DFT code (3 atoms): 43 s on 8 vCPUs (AMD EPYC).", "r²SCAN+rVV10 force constants by finite differences in our DFT code, 5 runs (90 to 93 atoms): 599 to 1,671 s each on 16 vCPUs (AMD EPYC, Intel Xeon)."]}